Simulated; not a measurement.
{"formula": "BaAu2BiP", "space_group": "P2_1/m", "property": "electric field gradients and quadrupole couplings", "method": {"name": "r²SCAN+rVV10", "program": "dft", "known_error": "These runs use's own PAW data, which differ from the ground state's."}, "notes": ["Spin–orbit coupling is left out, which can move the gradients at and beside Au and Bi. In our tests it moved some heavy elements' by next to nothing, and Bi's in Bi₂Se₃ by over half."], "caution": "The crystal's structure or ground state is in some doubt; see the notes after the results.", "structure": {"cell": {"a": 5.384, "b": 4.32, "c": 11.142, "beta": 92.5}, "sites": [["Ba", "2e", 0.1456, 0.25, 0.2828], ["Au", "2e", 0.4155, 0.25, 0.8195], ["Au", "2e", 0.6413, 0.25, 0.4577], ["Bi", "2e", 0.7663, 0.25, 1.0121], ["P", "2e", 0.24, 0.25, 0.6195]], "relaxed_in": "r²SCAN+rVV10", "starting_structure": "a calculated one from the Open Quantum Materials Database"}, "values": {"sites": {"Ba": {"Vzz_1e21_V_per_m2": -5.56, "asymmetry": 0.39, "isotope": "137Ba", "quadrupole_coupling_size_MHz": 31.8, "highest_NQR_line_MHz": 16.3}, "Au1": {"Vzz_1e21_V_per_m2": -33.6, "asymmetry": 0.03, "isotope": "197Au", "quadrupole_coupling_size_MHz": 444, "highest_NQR_line_MHz": 222}, "Au2": {"Vzz_1e21_V_per_m2": 42.1, "asymmetry": 0.69, "isotope": "197Au", "quadrupole_coupling_size_MHz": 557, "highest_NQR_line_MHz": 300}, "Bi": {"Vzz_1e21_V_per_m2": -64.2, "asymmetry": 0.21, "Vzz_axis": "at 32° to its shortest bond (to Au)", "isotope": "209Bi", "quadrupole_coupling_size_MHz": 655, "highest_NQR_line_MHz": 109}, "P": {"Vzz_1e21_V_per_m2": -3.6, "asymmetry": 0.2}}}, "ground_state": {"method": "r²SCAN+rVV10", "program": "dft", "energy_above_hull_meV_per_atom": 25, "magnetic_order": "none"}, "notes_on_the_results": {"notes": ["The gradients are for atoms at rest. Vzz is the tensor's principal value of largest size. A coupling is the size of eQVzz/h, for the isotope's tabulated quadrupole moment Q (Stone, IAEA, INDC(NDS)-0833, 2021, and for Bi arXiv:2503.19488). A site's number counts its element's sites in the structure's order.", "By Löwdin's projections in the DFT code, Bi's p orbital along the axis of Vzz holds 1.33 electrons, and the two across it 1.03 each on average. These counts move charge from anions to cations, so they compare only between sites with like neighbours, and to about 0.03 electron. In our tests such counts followed large changes of a gradient, but not always those of about 10%.", "The gradient at Au1 and Au2 is less sure than the known error says. Those of linear gold(I) were 11 to 38% too small, and those of square-planar gold(III) up to 1.9 mm/s off, most of all where the measured one is near zero.", "At Ba, Au1, Au2 and P, a coarser mesh of k-points may change the gradient by up to a quarter, or by 0.04 × 10²¹ V/m² where it is small.", "The remaining notes are on the crystal's structure and ground state.", "The crystal's relaxation moved far from the starting structure."]}, "run_times": {"this_property": ["r²SCAN+rVV10 single point with electric field gradients (10 atoms, 1,620 k-points): 40 s on 16 vCPUs (Intel Xeon).", "r²SCAN+rVV10 single point with electric field gradients on a coarser k-mesh as a check (10 atoms, 720 k-points): 59 s on 4 vCPUs (Intel Xeon).", "r²SCAN+rVV10 single point (10 atoms, 336 k-points): 21 s on 16 vCPUs (AMD EPYC).", "Together these used 20 vCPU-minutes."]}}